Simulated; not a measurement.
{"fragment": "HfH(NH2)", "formula": "HfH3N", "face": "HfN(100)", "about": "Part of a network of reactions for the thermal atomic layer deposition of HfN on itself. The slab was cut from the crystal at rev-vdW-DF2's lattice (a = 4.529 Å), and is 6.9 Å thick, with its lowest 50% of atoms held and Hf and N outermost. In rev-vdW-DF2 it had the lowest surface energy of 6 endings with the film's own formula, of 6 low-index faces that aren't polar, each in its smallest cell. In rev-vdW-DF2's tests of this slab with Cl, CO and an adatom, a finer k-mesh than the energies' moved an energy of adsorption by up to 0.02 eV (1.1%), a wider cell (where the site was the same) by 0.01 eV (0.6%), and more held layers by 0.07 eV (3.0%), where the percentages are of those energies' mean size. Its low work function can bring the program's warning of density in the vacuum, but 7.5 Å more vacuum moved the energies of NH₃, NH₂ and Br by at most 0.001 eV (0.1% of their binding). Vibrations are taken on a rigid slab, so by the reduced mass the stretch of a bond to one of its N, other than H's, can be a quarter or more too low.", "method": "Plane-wave PAW DFT. rev-vdW-DF2 made the structures and vibrations, from starts that learned potentials proposed, and r²SCAN+rVV10, optB88-vdW and RPBE are single points on those structures. optB88-vdW is close kin to rev-vdW-DF2, so their agreement shows little, and RPBE has no dispersion, so it binds large fragments too weakly. A star marks what is adsorbed. Each fragment is alone in its cell on a clean face, where a film that grows is crowded and rough. Energies are electronic, with no zero-point energy unless they say so. The slab is Hf40N40, with its lowest 40 atoms held, in a cell of 1.03 nm² by 25 Å, with a dipole correction. Its k-mesh is 2×2 shifted for structures and 3×3 for energies, which are extrapolated from a Gaussian smearing of 0.2 eV. Each energy had a search for lower electronic states. rev-vdW-DF2's also tested for a magnet, and the other methods have spin only where it found one. Free molecules and solids were relaxed in rev-vdW-DF2 too, in cells and meshes of their own, and each method has one cutoff for them and the slab. Atoms count as bonded within 1.22 times the sum of their covalent radii plus 0.1 Å, and hollows of different stacking aren't told apart. Wavenumbers are with the slab held still, so by the reduced mass the stretch of a bond to one of its atoms is too low, by up to about half where that atom is much the lighter.", "search": "The learned potential PET-MAD relaxed 40 starts, which were made by docking it at random sites. It then tried 16 changes to the lowest. Another learned potential relaxed 96 more starts. DFT relaxed 2 of the proposed structures.", "known_errors": ["Against 9 binding energies of H, O and small molecules on Ru, Rh and Ir, derived from measurements, the mean absolute error was 0.33 eV (29% of the mean size) in rev-vdW-DF2, 0.49 (43%) in r²SCAN+rVV10, 0.33 (29%) in optB88-vdW and 0.29 (25%) in RPBE. In rev-vdW-DF2, all of them were too strong. RPBE's error is mostly that of NH₃ and two alkanes, which it binds too weakly or not at all. In rev-vdW-DF2, 7 differences between them of over 0.2 eV (0.61 on average) were 25% off, and 100% had the right sign. So rev-vdW-DF2 missed our pass mark (0.2 eV and 25%, with differences under 50% off and 85% right in sign). Trends between faces are barely tested. No measured case had a halogen, a precursor or a large ligand, or was on Mo or a compound.", "In all 26 whole reactions that were checked against tabulated enthalpies (of metal halides, carbonyls and RuO₄), all four methods put the way from the gaseous precursor to the film too far uphill, by a mean 1.6 to 1.9 eV a molecule (47% to 57% of the mean size). Their spread doesn't show this error, and how it's shared among the steps is unknown.", "A random 75 early fragments were searched again, about three times as hard and from another seed. In rev-vdW-DF2 that found a state over 0.1 eV lower (3% of a mean formation energy) in 6 of them, by at most 0.8 eV. The larger ones among them had had about 50 to 65 starts on PET-MAD, where later ones have 112."], "formation_energy_eV": {"reaction": "Hf(solid) + NH3(g) → HfH(NH2)*", "rev-vdW-DF2": -1.22, "r²SCAN+rVV10": -1.48, "optB88-vdW": -1.42, "RPBE": -0.52, "range": "0.96 eV, 83% of their mean size (0.26 eV without RPBE)", "signs": "agree"}, "in_rev-vdW-DF2": {"bonded": "Hf to 4 Hf and 1 N; H to 1 Hf; N to 1 Hf", "bonds_to_the_slab_Å": {"Hf1–N(s)": [2.05], "Hf1–Hf(s)": [3.07, 3.09, 3.1, 3.1], "H2–Hf(s)": [2.03], "N3–Hf(s)": [2.33]}, "own_bonds_Å": {"Hf1–H2": 2.03, "Hf1–N3": 2.17, "N3–H4": 1.03, "N3–H5": 1.03}, "bader_charge_e": -0.29, "bader_charges_e": {"Hf1": 1.05, "H2": -0.66, "N3": -1.36, "H4": 0.34, "H5": 0.34}, "work_function_eV": {"clean": 2.87, "with_it": 2.85}, "d_band_centre_of_the_bonded_atoms_when_clean_eV": 1.44, "largest_move_of_a_slab_atom_Å": 0.14, "wavenumbers_cm-1": "66 92 125 163 300 413 466 511 591 606 1084 1250 1455 3312 3394", "structure_Å": "Hf1 0.00 0.00 2.01; H2 -1.82 0.91 1.98; N3 1.92 -0.96 2.31; H4 2.68 -0.41 2.73; H5 1.94 -1.90 2.73; Hf(s) 1.07 2.06 -0.05; Hf(s) 2.09 -1.05 -0.01; Hf(s) -2.06 1.03 -0.03; Hf(s) -1.02 -2.09 -0.05; N(s) 0.01 -0.01 -0.04"}, "run_times": ["a search for a fragment's poses with the learned potential PET-MAD (85 atoms): 211 s on 16 vCPUs (Intel Xeon).", "relaxations with a learned potential, and not DFT (85 atoms): 16 s on one shared H100.", "rev-vdW-DF2 relaxation of a slab, 3 runs (80 to 85 atoms): 41 to 303 s each on 16 vCPUs (AMD EPYC).", "rev-vdW-DF2 single point on a slab, with a search for lower electronic states, 3 runs (80 to 85 atoms): 50 to 641 s each on 16 vCPUs (AMD EPYC, Intel Xeon).", "r²SCAN+rVV10 single point on a slab, with a search for lower electronic states, 2 runs (80 to 85 atoms): 185 to 260 s each on 16 vCPUs (AMD EPYC, Intel Xeon).", "optB88-vdW single point on a slab, with a search for lower electronic states, 2 runs (80 to 85 atoms): 68 to 161 s each on 16 vCPUs (AMD EPYC).", "RPBE single point on a slab, with a search for lower electronic states, 2 runs (80 to 85 atoms): 60 to 197 s each on 16 vCPUs (AMD EPYC, Intel Xeon).", "rev-vdW-DF2 force constants of an adsorbate by finite differences in the DFT code (85 atoms): 1,908 s on 16 vCPUs (Intel Xeon)."]}